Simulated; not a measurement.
{"formula": "Li3UO4", "space_group": "I4/mmm", "property": "lattice thermal conductivity", "of": {"temperature_K": 600}, "method": {"name": "the phonons' Boltzmann equation with three-phonon, four-phonon and isotope scattering but none by spins, and wave-like tunnelling between branches, on forces from r²SCAN+U", "program": "The DFT code, phono3py 4.13 and FourPhonon 1.3, with our own scripts for the force constants", "known_error": "In our tests near 300 K, some in PBEsol, crystals that were too anharmonic for this method or had imaginary modes came out at 0.3 to 4 times the measured value."}, "notes": ["The crystal is taken as perfectly ordered, and any mixing of its elements on one kind of site, as in a solid solution, would usually lower the conductivity, and greatly if their masses differ widely.", "An element's sites are numbered in the order in which the structure lists them.", "Wavevectors q are in the reciprocal axes of the conventional cell.", "The vibrations are calculated without spin–orbit coupling, which can shift them with such heavy atoms.", "The remaining notes are on the crystal's structure and ground state.", "The ground state's moments on uranium are the spins alone, without the orbital moments that spin–orbit coupling brings. The real moments on uranium, and their order, may be quite different, or they may vanish.", "In our tests on UO₂, CeO₂ and CeF₃, the gap in r²SCAN+U was about 1 to 3 eV too narrow (against the measured gaps in Chen and Kaltsoyannis, J. Phys. Chem. C 126, 11426, 2022; Lukens et al., Chemical Science, 2023; and Itoh et al., Journal of Luminescence, 2009).", "With spin–orbit coupling a gap in r²SCAN+U is usually too narrow, so it needn't be nearer the real one than the gap without.", "r²SCAN+U can choose the wrong magnetic order, or give one to a crystal that really has none."], "caution": "Some of these results are doubtful; see the notes after them.", "structure": {"cell": {"a": 4.473, "c": 8.368}, "sites": [["Li", "2a", 0, 0, 0], ["Li", "4d", 0, 0.5, 0.25], ["U", "2b", 0, 0, 0.5], ["O", "4c", 0, 0.5, 0], ["O", "4e", 0, 0, 0.2601]], "relaxed_in": "r²SCAN+U (U = 1 eV on uranium)", "starting_structure": "a calculated one from the Materials Project"}, "values": {"conductivity_W_per_m_K": null}, "ground_state": {"method": "r²SCAN+U", "program": "dft", "energy_above_hull_meV_per_atom": 0, "magnetic_order": "antiferromagnetic"}, "notes_on_the_results": {"notes": ["The conductivity isn't settled, since at 600 K the calculated widths of its phonons are on average 47.9% of their frequencies, counting none as over 100%, and we trust this perturbation theory only up to 8%. Without four-phonon scattering, whose calculated rates are unsure once they are so high, the mean width would be 16.8%. The fitted force constants give no imaginary phonon.", "The solution itself came to 1.20 W/(m K), as a mean over directions. That and the figures below may be far off, and count as no values. In our tests, crystals that were too anharmonic mostly came out at 0.4 to 0.9 times their measured conductivities, but CuI at 4 times. The force constants were fitted to the forces in 48 randomly displaced supercells, with Born charges found by perturbation theory with PBEsol+U, on the crystal as relaxed in that, with a U of 4 eV on uranium.", "By direction, the solution came to 1.24 W/(m K) in the plane of a and b, and 1.13 along c.", "The forces are those of the antiferromagnetic state that was calculated, at 0 K. Its spins or orbitals then have less symmetry than the crystal, so the fit averages the force constants over their domains, and misses the harmonic forces by 0.9%. Heat that the spins carry is left out, and so is their scattering of phonons. That scattering would lower the lattice's part, above all where the spins are disordered. In our test at 300 K, MnF₂, MnO and MnTe, and NiO and Fe₂O₃ with a U, came out at 0.7 to 1.4 times their measured conductivities, but Cr₂O₃ at 3.4 times.", "The heat capacity is 3.74 MJ/(m³ K). In displacements as large as classical thermal motion's, the cubic forces are 21% of the harmonic ones. The strongest bonds set that figure, which says little of a loosely held atom. Over all the modes, most of which carry little heat, the phonons' widths are on average 47.9% of their frequencies, and would be 16.8% without four-phonon scattering. Four-phonon collisions make 41% of the scattering of those that carry the heat.", "Half of the heat is carried by phonons below 64 cm⁻¹, and nine tenths below 523, in a spectrum that reaches 769. Half is carried by free paths of over 2.9 nm, in modes that hold 0.59% of the heat capacity. Half is carried by phonons that are faster than 3.0 km/s, and half by those that live longer than 1.0 ps. These medians follow whichever modes still carry the heat, so more scattering can raise them.", "By frequency, in steps of 100 cm⁻¹ from zero, the shares of the heat are 69, 7, 4, 6, 2, 7 and 2%, with 3% above 700. By branch, counted from the lowest at each wavevector, the first 6 carry 8, 46, 21, 0, 0 and 0%, and the other 18 together 25%.", "These are the 8 modes with the largest shares of the heat on this mesh of 1,210 wavevectors, each with its number of equivalent wavevectors, its frequency, speed and lifetime, and their joint share: branch 2 at q = (1/11, 0, 0), ×4, 22 cm⁻¹, 3.1 km/s, 20 ps, 9.2%; branch 2 at q = (1/11, 0, 1/5), ×8, 33 cm⁻¹, 3.0 km/s, 6.3 ps, 5.4%; branch 3 at q = (1/11, 0, 0), ×4, 40 cm⁻¹, 5.7 km/s, 3.3 ps, 5.1%; branch 3 at q = (1/11, 1/11, 0), ×4, 54 cm⁻¹, 5.3 km/s, 2.9 ps, 3.5%; branch 2 at q = (2/11, 0, 0), ×4, 42 cm⁻¹, 2.9 km/s, 8.9 ps, 2.7%; branch 3 at q = (1/11, 0, 1/5), ×8, 53 cm⁻¹, 4.9 km/s, 1.0 ps, 2.2%; branch 2 at q = (1/11, 1/11, 1/5), ×8, 42 cm⁻¹, 3.3 km/s, 2.5 ps, 2.2%; branch 2 at q = (2/11, 1/11, 1/5), ×16, 56 cm⁻¹, 3.1 km/s, 1.6 ps, 2.1%. The modes nearest Γ also stand for the longer waves that the mesh misses, so their shares, and those of the lowest frequencies, depend on the mesh. The four-phonon rates are sampled at random, so the lifetime and share of a mode that is scattered mostly that way can be far off.", "It would be 47% higher without four-phonon scattering, the same with one isotope of each element, and the same by relaxation times. Tunnelling between modes gives 52% of it, or 0.62 W/(m K), which is left out of the shares of the heat above. Our own correction for the longest sound waves, which phono3py's mesh samples poorly, gives 7% of the conductivity. In grains of 100 nm, whose walls scatter every phonon, it is 1.14 W/(m K), or 95% as much. That includes 0.62 W/(m K) of tunnelling, which was calculated again with the walls' scattering added to the modes' widths. Of the heat in those grains, tunnelling aside, half is carried below 71 cm⁻¹ and nine tenths below 535, and the lowest three branches carry 72%. With tunnelling, the conductivity within such a grain is 1.16 W/(m K) along a, 1.16 along b and 1.09 along c. Tunnelling isn't calculated again for the mean values without four-phonon scattering and with one isotope of each element, but is held at 0.62 W/(m K).", "By the fitted force constants, the lowest optical mode at Γ is 164 cm⁻¹, moving the atoms mostly perpendicular to c, with 74% of its kinetic energy on O (39% on O1 and 35% on O2) and 21% on Li (14% on Li1); and the lowest mode of the waves that double the cell, at q = (1/2, 0, 1/2), is 63 cm⁻¹, moving the atoms mostly along c, with 74% of its kinetic energy on U and 16% on O. A mode can be low because its atoms are heavy, so these shares needn't show which atom is held most loosely.", "At 600 K its phonons are strongly damped. Heat then also shifts their frequencies, which is left out, and can change the value by a third or more.", "A separate calculation of its harmonic spectrum, by frozen waves, found no imaginary mode at its own wavevectors."]}, "run_times": {"this_property": ["Drawing of randomly displaced supercells: 2 s on 4 vCPUs (AMD EPYC).", "r²SCAN+U single point, 50 runs (spin-polarised): from 35 s (48 atoms, 2×2×2 k-mesh) to 2.9 min (80 atoms, 12 k-points) on 16 vCPUs (AMD EPYC), summing to 61 min.", "r²SCAN+U single point, 2 runs (48 atoms, 4 k-points, spin-polarised): 66 to 68 s each on 4 vCPUs (AMD EPYC).", "PBEsol+U single point, 5 runs (16 atoms, spin-polarised): from 6 s (60 k-points) to 15 s (216 k-points) on 4 vCPUs (AMD EPYC), summing to 43 s.", "PBEsol+U search for the lowest filling of the orbitals, 2 runs (16 atoms, 3×3×3 k-mesh, spin-polarised, light settings): 4 to 5 s each on 4 vCPUs (AMD EPYC).", "PBEsol+U relaxation (16 atoms, 60 k-points, spin-polarised, 5 steps): 20 s on 4 vCPUs (AMD EPYC).", "PBEsol+U single point with band energies (16 atoms, 216 k-points, bands at 76 k-points, spin-polarised): 10 s on 16 vCPUs (AMD EPYC).", "PBEsol+U single point with band energies (16 atoms, 216 k-points, bands at 8 k-points, spin-polarised): 16 s on 4 vCPUs (AMD EPYC).", "PBEsol+U DFPT permittivity and Born charges with their ground state (16 atoms, 60 k-points, spin-polarised): 63 s on 16 vCPUs (AMD EPYC).", "phono3py and FourPhonon, phonon Boltzmann transport with three-phonon scattering and randomly sampled four-phonon processes, after a fit of force constants to given forces (8 atoms, 1,210 three-phonon q-points): 2.9 min on 16 vCPUs (AMD EPYC).", "Together these used 18 vCPU-hours."]}}